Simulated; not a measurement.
{"formula": "Ca2NH", "space_group": "Fd-3m", "property": "phonon spectrum", "method": {"name": "harmonic phonons by finite displacements in r²SCAN", "program": "The DFT code for the forces and phonopy 4.13 for the interpolation, with our own scripts for the force constants and sums", "known_error": "In our tests of r²SCAN on insulators without moments, the highest optical frequency at Γ, without any longitudinal shift, was typically 1.3% from the measured one (91 crystals) and the entropy at 298 K 1.2% (62), with nine in ten within about 6 and 4%, but one soft polar mode was 30% too low."}, "notes": ["The force constants are from frozen waves at 3 distinct wavevectors, on a superlattice that is at least 14 Å across.", "The LO–TO splitting is from Born charges and ε∞ found by perturbation theory with r²SCAN.", "The optical frequencies at Γ are without the shift of the longitudinal modes.", "The sums over the modes are given whether or not the crystal survives to each temperature, and leave out anharmonicity and thermal expansion.", "An instability between the calculated wavevectors could be missed, as could a weak one to a uniform strain.", "The Debye temperature is that of a Debye spectrum with the same mean frequency, and can lie far from the usual one, which rests on the sound waves.", "The dispersion's lines are in the reciprocal axes of the conventional cell, and run from Γ up to the wave that doubles the primitive cell. A point with * is interpolated, which is least sure for the lowest branches, and can make a real mode imaginary. At ζ = 0 the longitudinal modes have their shift for that direction.", "The remaining notes are on the crystal's structure and ground state.", "The gap in r²SCAN is typically 20 to 30% too narrow, by our tests."], "structure": {"origin_choice": 2, "cell": {"a": 10.061}, "sites": [["Ca", "32e", 0.238, 0.238, 0.238], ["N", "16c", 0, 0, 0], ["H", "16d", 0.5, 0.5, 0.5]], "relaxed_in": "r²SCAN", "starting_structure": "a measured one, of the deuterated compound, from the Crystallography Open Database"}, "values": {"has_imaginary_modes": false, "highest_frequency_cm-1": 839, "optical_frequencies_at_gamma_cm-1": [151, 151, 151, 163, 163, 163, 183, 183, 189, 189, 189, 205, 205, 205, 263, 263, 291, 314, 314, 314, 325, 325, 325, 335, 335, 335, 339, 360, 360, 421, 421, 421, 473, 473, 473, 511, 685, 685, 685, 736, 736, 752, 755, 755, 755], "highest_longitudinal_frequency_at_gamma_cm-1": 839, "frequencies_at_zone_boundary_cm-1": {"L": [84, 84, 133, 133, 139, 158, 176, 179, 179, 187, 187, 189, 208, 208, 212, 212, 243, 249, 263, 263, 282, 282, 296, 307, 313, 335, 335, 352, 352, 377, 377, 429, 429, 450, 465, 465, 474, 510, 643, 686, 710, 710, 718, 724, 724, 751, 751, 838], "X": [111, 111, 130, 130, 160, 160, 165, 165, 174, 174, 210, 210, 214, 214, 232, 232, 233, 233, 251, 251, 271, 271, 298, 298, 328, 328, 338, 338, 391, 391, 417, 417, 424, 424, 470, 470, 478, 478, 674, 674, 705, 705, 712, 712, 746, 746, 784, 784]}, "dispersion_cm-1": {"(ζ, 0, 0)": {"ζ = 0": [0, 0, 0, 151, 151, 151, 163, 163, 163, 183, 183, 189, 189, 189, 205, 205, 205, 263, 263, 291, 314, 314, 314, 325, 325, 325, 335, 335, 339, 360, 360, 410, 421, 421, 430, 473, 473, 511, 613, 685, 685, 685, 736, 736, 752, 755, 755, 839], "ζ = 1/2*": [71, 71, 100, 144, 144, 157, 162, 170, 170, 183, 194, 194, 199, 199, 210, 210, 219, 256, 256, 286, 299, 299, 304, 320, 321, 327, 327, 354, 354, 354, 385, 431, 431, 431, 437, 470, 470, 508, 628, 693, 693, 694, 728, 730, 749, 754, 754, 826], "ζ = 1": [111, 111, 130, 130, 160, 160, 165, 165, 174, 174, 210, 210, 214, 214, 232, 232, 233, 233, 251, 251, 271, 271, 298, 298, 328, 328, 338, 338, 391, 391, 417, 417, 424, 424, 470, 470, 478, 478, 674, 674, 705, 705, 712, 712, 746, 746, 784, 784]}, "(ζ, ζ, 0)": {"ζ = 0": [0, 0, 0, 151, 151, 151, 163, 163, 163, 183, 183, 189, 189, 189, 205, 205, 205, 263, 263, 291, 314, 314, 314, 325, 325, 325, 335, 335, 339, 360, 360, 410, 421, 421, 430, 473, 473, 511, 613, 685, 685, 685, 736, 736, 752, 755, 755, 839], "ζ = 1/2*": [81, 102, 128, 133, 144, 156, 162, 178, 179, 183, 186, 189, 206, 211, 213, 217, 236, 252, 256, 267, 282, 291, 294, 310, 317, 336, 341, 351, 355, 361, 393, 412, 436, 451, 462, 467, 468, 508, 640, 691, 698, 712, 715, 726, 739, 741, 765, 824], "ζ = 1": [111, 111, 130, 130, 160, 160, 165, 165, 174, 174, 210, 210, 214, 214, 232, 232, 233, 233, 251, 251, 271, 271, 298, 298, 328, 328, 338, 338, 391, 391, 417, 417, 424, 424, 470, 470, 478, 478, 674, 674, 705, 705, 712, 712, 746, 746, 784, 784]}, "(ζ, ζ, ζ)": {"ζ = 0": [0, 0, 0, 151, 151, 151, 163, 163, 163, 183, 183, 189, 189, 189, 205, 205, 205, 263, 263, 291, 314, 314, 314, 325, 325, 325, 335, 335, 339, 360, 360, 410, 421, 421, 430, 473, 473, 511, 613, 685, 685, 685, 736, 736, 752, 755, 755, 839], "ζ = 1/4*": [54, 54, 99, 143, 146, 146, 171, 171, 171, 184, 184, 190, 197, 197, 208, 208, 218, 259, 259, 287, 301, 307, 307, 314, 325, 330, 330, 342, 342, 367, 367, 424, 424, 431, 454, 470, 470, 511, 624, 686, 694, 694, 735, 735, 739, 752, 752, 839], "ζ = 1/2": [84, 84, 133, 133, 139, 158, 176, 179, 179, 187, 187, 189, 208, 208, 212, 212, 243, 249, 263, 263, 282, 282, 296, 307, 313, 335, 335, 352, 352, 377, 377, 429, 429, 450, 465, 465, 474, 510, 643, 686, 710, 710, 718, 724, 724, 751, 751, 838]}}, "density_of_states": {"bin_width_cm-1": 50, "percent_of_modes": [0, 3, 8, 15, 12, 10, 11, 6, 6, 7, 2, 0, 1, 4, 10, 3, 2]}, "mean_frequency_cm-1": 370, "mean_frequency_by_element_cm-1": {"Ca": 214, "N": 385, "H": 667}, "debye_temperature_of_the_mean_frequency_K": 710, "widest_gap_cm-1": 102, "branch_groups": [{"branches": 38, "range_cm-1": [0, 511], "kinetic_energy_percent": {"Ca": 63, "N": 30}}, {"branches": 10, "range_cm-1": [613, 839], "kinetic_energy_percent": {"H": 94}}], "zero_point_energy_meV_per_atom": 68.8, "vibrational_free_energy_meV_per_atom": {"50 K": 69, "100 K": 68, "200 K": 60, "298 K": 44, "600 K": -38, "1000 K": -202}, "vibrational_entropy_J_per_K_mol_atoms": {"50 K": 0.7, "100 K": 3.8, "200 K": 11.5, "298 K": 18.3, "600 K": 33.1, "1000 K": 45.2}, "isochoric_heat_capacity_J_per_K_mol_atoms": {"50 K": 2.0, "100 K": 7.4, "200 K": 15.0, "298 K": 18.9, "600 K": 23.0, "1000 K": 24.2}, "isochoric_specific_heat_at_298_K_J_per_g_K": 0.792, "mean_on_site_force_constant_N_per_m": {"Ca": 123, "N": 132, "H": 27}, "rms_displacement_along_one_axis_at_298_K_Å": {"Ca": 0.083, "N": 0.085, "H": 0.176}, "rms_displacement_along_one_axis_at_0_K_Å": {"Ca": 0.048, "N": 0.06, "H": 0.162}}, "ground_state": {"method": "r²SCAN", "program": "dft", "energy_above_hull_meV_per_atom": 0, "magnetic_order": "none"}, "notes_on_the_results": {"notes": ["The zone's boundary is listed only where a wave doubles the cell. The softest mode there has 87% of its kinetic energy on Ca and 13% on N, and moves the atoms mostly across the wavevector. Ca moves furthest."]}, "run_times": {"this_property": ["r²SCAN single point (16 atoms, 128 k-points): 10 s on 4 vCPUs (AMD EPYC).", "r²SCAN single point, 17 runs: from 12 s (16 atoms, 128 k-points) to 33 s (32 atoms, 64 k-points) on 16 vCPUs (AMD EPYC), summing to 6.2 min.", "r²SCAN DFPT permittivity and Born charges with their ground state (16 atoms, 4×4×4 k-mesh, further k-points of its own for the field's response): 12 s on 16 vCPUs (AMD EPYC).", "phonopy, phonon spectrum and thermal properties from given force constants (16 atoms): 5 s on 4 vCPUs (Intel Xeon).", "phonopy, phonon density of states from given force constants (16 atoms): 3 s on 4 vCPUs (Intel Xeon).", "phonopy, phonon dispersion from given force constants (16 atoms): 2 s on 4 vCPUs (Intel Xeon).", "Together these used 1.7 vCPU-hours."]}}